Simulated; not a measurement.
{"formula": "Ag6In2Sn", "space_group": "P-1", "property": "electric field gradients and quadrupole couplings", "method": {"name": "r²SCAN", "program": "dft", "known_error": "In our tests on 74 crystals, 83 quadrupole couplings of various elements lay typically 10% from the measured ones, and within 25% four times in five, though small ones can be far off."}, "notes": ["The gradients are for atoms at rest. Vzz is the tensor's principal value of largest size. A coupling is the size of eQVzz/h, for the isotope's tabulated quadrupole moment Q (Stone, IAEA, INDC(NDS)-0833, 2021). A site's number counts its element's sites in the structure's order.", "Spin–orbit coupling is left out, which can move the gradients at and beside In and Sn. In our tests it moved some heavy elements' by next to nothing, and Bi's in Bi₂Se₃ by over half.", "The remaining notes are on the crystal's structure and ground state.", "r²SCAN puts grey tin, the reference for Sn, about 0.1 eV per atom too far below white tin, the metal (against the real difference in Mehl et al., arXiv:2010.07168). So a metal's formation energy can be about 0.1 eV too high for each Sn atom, as our fit to measured intermetallics also finds, with a wide scatter. That changes its energy above the hull only where elemental Sn is a competing phase."], "caution": "Some of these results are doubtful; see the notes after them.", "values": {"sites": {"Ag1": {"Vzz_1e21_V_per_m2": 0.99, "asymmetry": 0.95}, "Ag2": {"Vzz_1e21_V_per_m2": 1.05, "asymmetry": 0.67}, "Ag3": {"Vzz_1e21_V_per_m2": -1.21, "asymmetry": 0.73}, "Ag4": {"Vzz_1e21_V_per_m2": 1.26, "asymmetry": 0.29}, "Ag5": {"Vzz_1e21_V_per_m2": -1.18, "asymmetry": 0.38}, "Ag6": {"Vzz_1e21_V_per_m2": 1.11, "asymmetry": 0.69}, "In1": {"Vzz_1e21_V_per_m2": 3.25, "asymmetry": 0.52, "Vzz_axis": "at 69° to its shortest bond (to Ag)", "isotope": "115In", "quadrupole_coupling_size_MHz": 60.7, "highest_NQR_line_MHz": 9.9}, "In2": {"Vzz_1e21_V_per_m2": 3.53, "asymmetry": 0.46, "Vzz_axis": "at 71° to its shortest bond (to Ag)", "isotope": "115In", "quadrupole_coupling_size_MHz": 65.9, "highest_NQR_line_MHz": 10.8}, "Sn": {"Vzz_1e21_V_per_m2": 5.26, "asymmetry": 0.32}}}, "structure": {"cell": {"a": 5.208, "b": 7.822, "c": 9.235, "alpha": 72.54, "beta": 74.52, "gamma": 89.08}, "sites": [["Ag", "2i", 0.0053, 0.0848, 0.332], ["Ag", "2i", 0.1063, 0.8578, 0.1132], ["Ag", "2i", 0.2224, 0.4778, 0.2243], ["Ag", "2i", 0.3271, 0.2433, 0.0029], ["Ag", "2i", 0.3391, 0.419, 0.6631], ["Ag", "2i", 0.4379, 0.1883, 0.4475], ["In", "2i", 0.1019, 0.6983, 0.4495], ["In", "2i", 0.4387, 0.0358, 0.7804], ["Sn", "2i", 0.2348, 0.6375, 0.883]], "relaxed_in": "r²SCAN", "starting_structure": "a calculated one from the Alexandria database"}, "ground_state": {"method": "r²SCAN", "program": "dft", "energy_above_hull_meV_per_atom": 42, "magnetic_order": "none"}, "notes_on_the_results": {"notes": ["At In1, a coarser mesh of k-points changes the gradient by 7%.", "At In2, a coarser mesh of k-points changes the gradient by 6%.", "By Löwdin's projections, In1's p orbital along the axis of Vzz holds 0.78 electrons, and the two across it 0.91 each on average; In2's p orbital along the axis of Vzz holds 0.76 electrons, and the two across it 0.91 each on average. These counts move charge from anions to cations, so they compare only between sites with like neighbours, and to about 0.03 electron. In our tests an imbalance of under 0.2 electron followed the gradient poorly.", "At Ag1, Ag2, Ag3, Ag4, Ag5, Ag6 and Sn, a coarser mesh of k-points may change the gradient by up to a quarter, or by 0.04 × 10²¹ V/m² where it is small.", "Where the asymmetry is near 1, Vzz's sign and axis say little."]}, "run_times": {"this_property": ["r²SCAN single point with electric field gradients, 2 runs (18 atoms): 55 s (300 k-points) and 2.0 min (588 k-points) on 16 vCPUs (Intel Xeon).", "r²SCAN single point (18 atoms, 300 k-points): 1.7 min on 16 vCPUs (Intel Xeon).", "Together these used 74 vCPU-minutes."]}}